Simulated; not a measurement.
{"formula": "BaSiS3", "space_group": "C2/c", "property": "infrared spectrum", "method": {"name": "r²SCAN+rVV10, from the harmonic vibrations at Γ and the Born charges, with the response to a field in r²SCAN", "program": "dft", "known_error": "In our tests of r²SCAN on 200 measured infrared and Raman lines of 41 crystals, half of the frequencies were within 1.6% and nine in ten within 7%, soft ones worst, but no intensity was compared with a measurement."}, "notes": ["By symmetry, the optical modes are 20Ag + 22Bg, seen in Raman spectra alone; and 22Au + 23Bu, seen in infrared spectra alone.", "Only a few kinds of bond are examined in naming a mode's motion, so it may also stretch others.", "The lines are at their harmonic, transverse frequencies. Stability away from Γ wasn't calculated. Intensities are areas, averaged over directions and for a mole of the formula as it's written. A relative one has the largest as 100, and is null where symmetry forbids the line. Brackets give the direction of the field that is absorbed. Only the main shares of the kinetic energy are given.", "The remaining notes are on the crystal's structure and ground state.", "The gap in r²SCAN+rVV10 is typically 20 to 30% too narrow, by our tests."], "structure": {"cell": {"a": 15.601, "b": 8.994, "c": 13.532, "beta": 112.8}, "sites": [["Ba", "4c", 0.25, 0.25, 0], ["Ba", "8f", 0.0798, 0.2405, 0.5003], ["Si", "4e", 0, 0.6681, 0.25], ["Si", "8f", 0.1236, 0.039, 0.2515], ["S", "4e", 0, 0.1526, 0.25], ["S", "8f", 0.0492, 0.4372, 0.8977], ["S", "8f", 0.1185, 0.2025, 0.7504], ["S", "8f", 0.1281, 0.0932, 0.1041], ["S", "8f", 0.226, 0.0935, 0.3983]], "relaxed_in": "r²SCAN+rVV10", "starting_structure": "a calculated one from the Alexandria database"}, "values": {"infrared_active_lines": 45, "strongest_line_cm-1": 589, "its_intensity_km_per_mol": 720, "total_intensity_km_per_mol": 2028, "highest_polar_longitudinal_frequency_cm-1": 640, "lines": [{"frequency_cm-1": 43, "symmetry": "Au (∥ b)", "relative_intensity": 0, "raman_active": false, "kinetic_energy": "Ba 72%, S 26%"}, {"frequency_cm-1": 44, "symmetry": "Bu (⊥ b)", "relative_intensity": 0, "raman_active": false, "kinetic_energy": "Ba 75%, S 23%"}, {"frequency_cm-1": 57, "symmetry": "Bg", "relative_intensity": null, "raman_active": true, "kinetic_energy": "Ba 69%, S 26%"}, {"frequency_cm-1": 58, "symmetry": "Bu (⊥ b)", "relative_intensity": 0, "raman_active": false, "kinetic_energy": "Ba 58%, S 36%"}, {"frequency_cm-1": 62, "symmetry": "Au (∥ b)", "relative_intensity": 0, "raman_active": false, "kinetic_energy": "Ba 83%, S 16%"}, {"frequency_cm-1": 62, "symmetry": "Bg", "relative_intensity": null, "raman_active": true, "kinetic_energy": "Ba 66%, S 30%"}, {"frequency_cm-1": 66, "symmetry": "Ag", "relative_intensity": null, "raman_active": true, "kinetic_energy": "Ba 69%, S 23%"}, {"frequency_cm-1": 67, "symmetry": "Au (∥ b)", "relative_intensity": 0, "raman_active": false, "kinetic_energy": "Ba 89%"}, {"frequency_cm-1": 69, "symmetry": "Bu (⊥ b)", "relative_intensity": 0, "raman_active": false, "kinetic_energy": "Ba 75%, S 19%"}, {"frequency_cm-1": 71, "symmetry": "Ag", "relative_intensity": null, "raman_active": true, "kinetic_energy": "Ba 80%, S 16%"}, {"frequency_cm-1": 77, "symmetry": "Bg", "relative_intensity": null, "raman_active": true, "kinetic_energy": "Ba 47%, S 41%"}, {"frequency_cm-1": 77, "symmetry": "Ag", "relative_intensity": null, "raman_active": true, "kinetic_energy": "Ba 70%, S 23%"}, {"frequency_cm-1": 80, "symmetry": "Bu (⊥ b)", "relative_intensity": 2, "raman_active": false, "kinetic_energy": "Ba 58%, S 39%"}, {"frequency_cm-1": 82, "symmetry": "Au (∥ b)", "relative_intensity": 0, "raman_active": false, "kinetic_energy": "Ba 91%"}, {"frequency_cm-1": 84, "symmetry": "Bu (⊥ b)", "relative_intensity": 5, "raman_active": false, "kinetic_energy": "S 52%, Ba 41%"}, {"frequency_cm-1": 86, "symmetry": "Bg", "relative_intensity": null, "raman_active": true, "kinetic_energy": "S 56%, Ba 31%"}, {"frequency_cm-1": 87, "symmetry": "Bu (⊥ b)", "relative_intensity": 0, "raman_active": false, "kinetic_energy": "S 45%, Ba 44%"}, {"frequency_cm-1": 91, "symmetry": "Bg", "relative_intensity": null, "raman_active": true, "kinetic_energy": "S 57%, Ba 30%", "motion": "shifts Si₃S₉ groups"}, {"frequency_cm-1": 94, "symmetry": "Ag", "relative_intensity": null, "raman_active": true, "kinetic_energy": "S 51%, Ba 34%", "motion": "shifts Si₃S₉ groups"}, {"frequency_cm-1": 98, "symmetry": "Bg", "relative_intensity": null, "raman_active": true, "kinetic_energy": "S 81%"}, {"frequency_cm-1": 99, "symmetry": "Au (∥ b)", "relative_intensity": 6, "raman_active": false, "kinetic_energy": "S 48%, Ba 41%"}, {"frequency_cm-1": 103, "symmetry": "Ag", "relative_intensity": null, "raman_active": true, "kinetic_energy": "S 72%, Ba 23%"}, {"frequency_cm-1": 103, "symmetry": "Bu (⊥ b)", "relative_intensity": 6, "raman_active": false, "kinetic_energy": "Ba 50%, S 42%"}, {"frequency_cm-1": 105, "symmetry": "Bu (⊥ b)", "relative_intensity": 0, "raman_active": false, "kinetic_energy": "S 67%, Ba 26%"}, {"frequency_cm-1": 105, "symmetry": "Au (∥ b)", "relative_intensity": 0, "raman_active": false, "kinetic_energy": "S 65%, Ba 29%"}, {"frequency_cm-1": 105, "symmetry": "Bg", "relative_intensity": null, "raman_active": true, "kinetic_energy": "S 65%, Ba 24%"}, {"frequency_cm-1": 113, "symmetry": "Au (∥ b)", "relative_intensity": 0, "raman_active": false, "kinetic_energy": "Ba 88%"}, {"frequency_cm-1": 119, "symmetry": "Au (∥ b)", "relative_intensity": 1, "raman_active": false, "kinetic_energy": "S 78%, Ba 20%", "motion": "bends Si₃S₉ groups"}, {"frequency_cm-1": 123, "symmetry": "Ag", "relative_intensity": null, "raman_active": true, "kinetic_energy": "S 97%", "motion": "bends Si₃S₉ groups"}, {"frequency_cm-1": 125, "symmetry": "Bg", "relative_intensity": null, "raman_active": true, "kinetic_energy": "S 89%", "motion": "bends Si₃S₉ groups"}, {"frequency_cm-1": 126, "symmetry": "Bu (⊥ b)", "relative_intensity": 1, "raman_active": false, "kinetic_energy": "S 90%", "motion": "bends Si₃S₉ groups"}, {"frequency_cm-1": 143, "symmetry": "Au (∥ b)", "relative_intensity": 7, "raman_active": false, "kinetic_energy": "S 79%", "motion": "bends Si₃S₉ groups"}, {"frequency_cm-1": 144, "symmetry": "Bg", "relative_intensity": null, "raman_active": true, "kinetic_energy": "S 83%", "motion": "bends Si₃S₉ groups"}, {"frequency_cm-1": 145, "symmetry": "Ag", "relative_intensity": null, "raman_active": true, "kinetic_energy": "S 77%", "motion": "bends Si₃S₉ groups"}, {"frequency_cm-1": 147, "symmetry": "Bu (⊥ b)", "relative_intensity": 7, "raman_active": false, "kinetic_energy": "S 70%, Ba 18%", "motion": "bends Si₃S₉ groups"}, {"frequency_cm-1": 149, "symmetry": "Bg", "relative_intensity": null, "raman_active": true, "kinetic_energy": "S 84%", "motion": "bends Si₃S₉ groups"}, {"frequency_cm-1": 149, "symmetry": "Ag", "relative_intensity": null, "raman_active": true, "kinetic_energy": "S 97%", "motion": "bends Si₃S₉ groups"}, {"frequency_cm-1": 150, "symmetry": "Au (∥ b)", "relative_intensity": 0, "raman_active": false, "kinetic_energy": "S 93%", "motion": "bends Si₃S₉ groups"}, {"frequency_cm-1": 158, "symmetry": "Bu (⊥ b)", "relative_intensity": 12, "raman_active": false, "kinetic_energy": "S 63%, Ba 30%"}, {"frequency_cm-1": 167, "symmetry": "Bu (⊥ b)", "relative_intensity": 0, "raman_active": false, "kinetic_energy": "S 93%", "motion": "bends Si₃S₉ groups"}, {"frequency_cm-1": 168, "symmetry": "Ag", "relative_intensity": null, "raman_active": true, "kinetic_energy": "S 96%", "motion": "bends Si₃S₉ groups"}, {"frequency_cm-1": 170, "symmetry": "Au (∥ b)", "relative_intensity": 0, "raman_active": false, "kinetic_energy": "S 93%", "motion": "bends Si₃S₉ groups"}, {"frequency_cm-1": 173, "symmetry": "Au (∥ b)", "relative_intensity": 0, "raman_active": false, "kinetic_energy": "S 94%", "motion": "bends Si₃S₉ groups"}, {"frequency_cm-1": 173, "symmetry": "Bg", "relative_intensity": null, "raman_active": true, "kinetic_energy": "S 94%", "motion": "bends Si₃S₉ groups"}, {"frequency_cm-1": 174, "symmetry": "Ag", "relative_intensity": null, "raman_active": true, "kinetic_energy": "S 92%", "motion": "bends Si₃S₉ groups"}, {"frequency_cm-1": 189, "symmetry": "Au (∥ b)", "relative_intensity": 0, "raman_active": false, "kinetic_energy": "S 88%", "motion": "bends Si₃S₉ groups"}, {"frequency_cm-1": 189, "symmetry": "Bg", "relative_intensity": null, "raman_active": true, "kinetic_energy": "S 89%", "motion": "bends Si₃S₉ groups"}, {"frequency_cm-1": 190, "symmetry": "Bu (⊥ b)", "relative_intensity": 0, "raman_active": false, "kinetic_energy": "S 90%", "motion": "bends Si₃S₉ groups"}, {"frequency_cm-1": 191, "symmetry": "Ag", "relative_intensity": null, "raman_active": true, "kinetic_energy": "S 92%", "motion": "bends Si₃S₉ groups"}, {"frequency_cm-1": 220, "symmetry": "Bu (⊥ b)", "relative_intensity": 3, "raman_active": false, "kinetic_energy": "S 76%, Si 23%", "motion": "bends Si₃S₉ groups"}, {"frequency_cm-1": 220, "symmetry": "Bg", "relative_intensity": null, "raman_active": true, "kinetic_energy": "S 76%, Si 23%", "motion": "bends Si₃S₉ groups"}, {"frequency_cm-1": 220, "symmetry": "Ag", "relative_intensity": null, "raman_active": true, "kinetic_energy": "S 76%, Si 24%", "motion": "bends Si₃S₉ groups"}, {"frequency_cm-1": 220, "symmetry": "Au (∥ b)", "relative_intensity": 3, "raman_active": false, "kinetic_energy": "S 76%, Si 23%", "motion": "bends Si₃S₉ groups"}, {"frequency_cm-1": 223, "symmetry": "Bg", "relative_intensity": null, "raman_active": true, "kinetic_energy": "S 57%, Si 42%", "motion": "bends Si₃S₉ groups"}, {"frequency_cm-1": 224, "symmetry": "Bu (⊥ b)", "relative_intensity": 0, "raman_active": false, "kinetic_energy": "S 57%, Si 43%", "motion": "bends Si₃S₉ groups"}, {"frequency_cm-1": 236, "symmetry": "Bu (⊥ b)", "relative_intensity": 2, "raman_active": false, "kinetic_energy": "S 82%, Si 16%", "motion": "bends Si₃S₉ groups"}, {"frequency_cm-1": 237, "symmetry": "Bg", "relative_intensity": null, "raman_active": true, "kinetic_energy": "S 78%, Si 20%", "motion": "bends Si₃S₉ groups"}, {"frequency_cm-1": 237, "symmetry": "Au (∥ b)", "relative_intensity": 0, "raman_active": false, "kinetic_energy": "S 76%, Si 19%", "motion": "bends Si₃S₉ groups"}, {"frequency_cm-1": 241, "symmetry": "Bu (⊥ b)", "relative_intensity": 3, "raman_active": false, "kinetic_energy": "S 82%, Si 16%", "motion": "bends Si₃S₉ groups"}, {"frequency_cm-1": 241, "symmetry": "Ag", "relative_intensity": null, "raman_active": true, "kinetic_energy": "S 79%, Si 20%", "motion": "bends Si₃S₉ groups"}, {"frequency_cm-1": 246, "symmetry": "Bg", "relative_intensity": null, "raman_active": true, "kinetic_energy": "S 91%", "motion": "bends Si₃S₉ groups"}, {"frequency_cm-1": 266, "symmetry": "Au (∥ b)", "relative_intensity": 0, "raman_active": false, "kinetic_energy": "S 81%, Si 18%", "motion": "bends Si₃S₉ groups"}, {"frequency_cm-1": 267, "symmetry": "Ag", "relative_intensity": null, "raman_active": true, "kinetic_energy": "S 83%, Si 17%", "motion": "bends Si₃S₉ groups"}, {"frequency_cm-1": 303, "symmetry": "Au (∥ b)", "relative_intensity": 0, "raman_active": false, "kinetic_energy": "S 72%, Si 28%", "motion": "stretches Si–S symmetrically"}, {"frequency_cm-1": 305, "symmetry": "Ag", "relative_intensity": null, "raman_active": true, "kinetic_energy": "S 71%, Si 29%", "motion": "stretches Si–S symmetrically"}, {"frequency_cm-1": 406, "symmetry": "Ag", "relative_intensity": null, "raman_active": true, "kinetic_energy": "S 81%, Si 19%", "motion": "stretches Si–S"}, {"frequency_cm-1": 406, "symmetry": "Au (∥ b)", "relative_intensity": 2, "raman_active": false, "kinetic_energy": "S 82%, Si 18%", "motion": "stretches Si–S"}, {"frequency_cm-1": 407, "symmetry": "Bu (⊥ b)", "relative_intensity": 4, "raman_active": false, "kinetic_energy": "S 80%, Si 20%", "motion": "stretches Si–S"}, {"frequency_cm-1": 408, "symmetry": "Bg", "relative_intensity": null, "raman_active": true, "kinetic_energy": "S 81%, Si 19%", "motion": "stretches Si–S"}, {"frequency_cm-1": 466, "symmetry": "Bu (⊥ b)", "relative_intensity": 0, "raman_active": false, "kinetic_energy": "S 61%, Si 39%", "motion": "stretches Si–S antisymmetrically"}, {"frequency_cm-1": 466, "symmetry": "Bg", "relative_intensity": null, "raman_active": true, "kinetic_energy": "S 61%, Si 39%", "motion": "stretches Si–S antisymmetrically"}, {"frequency_cm-1": 483, "symmetry": "Bu (⊥ b)", "relative_intensity": 54, "raman_active": false, "kinetic_energy": "Si 52%, S 48%", "motion": "stretches Si–S"}, {"frequency_cm-1": 483, "symmetry": "Ag", "relative_intensity": null, "raman_active": true, "kinetic_energy": "Si 52%, S 48%", "motion": "stretches Si–S"}, {"frequency_cm-1": 483, "symmetry": "Bg", "relative_intensity": null, "raman_active": true, "kinetic_energy": "Si 52%, S 48%", "motion": "stretches Si–S"}, {"frequency_cm-1": 483, "symmetry": "Au (∥ b)", "relative_intensity": 54, "raman_active": false, "kinetic_energy": "Si 52%, S 48%", "motion": "stretches Si–S"}, {"frequency_cm-1": 509, "symmetry": "Bu (⊥ b)", "relative_intensity": 1, "raman_active": false, "kinetic_energy": "Si 59%, S 41%", "motion": "stretches Si–S"}, {"frequency_cm-1": 512, "symmetry": "Bg", "relative_intensity": null, "raman_active": true, "kinetic_energy": "Si 59%, S 41%", "motion": "stretches Si–S"}, {"frequency_cm-1": 512, "symmetry": "Ag", "relative_intensity": null, "raman_active": true, "kinetic_energy": "Si 59%, S 41%", "motion": "stretches Si–S"}, {"frequency_cm-1": 514, "symmetry": "Au (∥ b)", "relative_intensity": 2, "raman_active": false, "kinetic_energy": "Si 60%, S 40%", "motion": "stretches Si–S"}, {"frequency_cm-1": 520, "symmetry": "Au (∥ b)", "relative_intensity": 0, "raman_active": false, "kinetic_energy": "S 50%, Si 50%", "motion": "stretches Si–S symmetrically"}, {"frequency_cm-1": 521, "symmetry": "Ag", "relative_intensity": null, "raman_active": true, "kinetic_energy": "S 50%, Si 50%", "motion": "stretches Si–S symmetrically"}, {"frequency_cm-1": 589, "symmetry": "Bu (⊥ b)", "relative_intensity": 100, "raman_active": false, "kinetic_energy": "Si 64%, S 36%", "motion": "stretches Si–S antisymmetrically"}, {"frequency_cm-1": 600, "symmetry": "Au (∥ b)", "relative_intensity": 0, "raman_active": false, "kinetic_energy": "Si 65%, S 35%", "motion": "stretches Si–S antisymmetrically"}, {"frequency_cm-1": 601, "symmetry": "Ag", "relative_intensity": null, "raman_active": true, "kinetic_energy": "Si 65%, S 35%", "motion": "stretches Si–S antisymmetrically"}, {"frequency_cm-1": 604, "symmetry": "Bg", "relative_intensity": null, "raman_active": true, "kinetic_energy": "Si 65%, S 35%", "motion": "stretches Si–S antisymmetrically"}, {"frequency_cm-1": 605, "symmetry": "Bu (⊥ b)", "relative_intensity": 3, "raman_active": false, "kinetic_energy": "Si 65%, S 35%", "motion": "stretches Si–S antisymmetrically"}, {"frequency_cm-1": 642, "symmetry": "Bg", "relative_intensity": null, "raman_active": true, "kinetic_energy": "Si 62%, S 38%", "motion": "stretches Si–S antisymmetrically"}]}, "ground_state": {"method": "r²SCAN+rVV10", "program": "dft", "energy_above_hull_meV_per_atom": 60, "magnetic_order": "none"}, "notes_on_the_results": {"notes": ["The Born charges, as means over directions and each element's atoms, are 2.69 for Ba, 2.75 for Si and −1.81 for S. A line's dipole needn't follow from the mean Born charges, since their principal values run from 2.03 to 3.27 for Ba, from 2.34 to 3.42 for Si and from −3.09 to −0.87 for S."]}, "run_times": {"this_property": ["r²SCAN+rVV10 finite-difference Γ-point phonons with their ground state (30 atoms, 15 k-points): 7.3 min on 16 vCPUs (Intel Xeon).", "r²SCAN DFPT permittivity and Born charges with their ground state (30 atoms, 15 k-points, further k-points of its own for the field's response): 40 s on 16 vCPUs (AMD EPYC).", "Together these used 2.1 vCPU-hours."]}}